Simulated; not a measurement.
{"material": "Pm-3m HfIr₃(100) on P2₁/c Co₂Al₉(001)", "family": "joints between two conductors", "design": {"substrate": "Co2Al9", "film": "HfIr3", "fit": 1}, "method": "One abrupt interface between two stoichiometric slabs in vacuum, at 0 K, with the film strained to the substrate. Indices are on the axes of each space group's standard setting. Each crystal was relaxed beforehand in r²SCAN+rVV10 in VASP. The learned potential PET-MAD ranked its faces and endings, and with D3 chose the arrangement, and but for magnetic metals and some other magnets set the film's thinning and inner displacements and each slab's far face, which DFT holds as they are. r²SCAN+rVV10 in our DFT code (PAW, 480 eV, dipole correction) relaxed up to 6 Å on each side of the interface, and the same atoms of each slab alone, for up to three pairs of endings. The values are those of the pair with the highest work of separation less the cost of its two cuts, which is the potential's less what the bare slabs gain in DFT.", "check_against_measurements": {"summary": "The works were compared with published values for 30 pairs. The 6 pairs of solid elements, whose values rest on estimated surface energies, were 0.27 J/m² off (root mean square), but the 24 of a metal on a carbide, nitride or boride, mostly measured as liquid drops and then raised by 28% (the median by which the solid metals' calculated surface energies exceed their liquids' measured surface tensions), were 1.3 J/m² too high on average, and their differences hardly beat predicting none (1.15 against 1.26 J/m²). The work functions of 41 faces, nearly all of elements, were 0.31 eV off, and 0.11 eV too low on average. Works between other compounds, and the distance, are unchecked. About a fifth of the library was added after this comparison: most of its magnets, ordered alloys and semimetals, every crystal of over 24 atoms, and those with Pr, Nd or a noble gas.", "properties": {"work of separation": {"bar": "missed, with an error in a change of 1.18 J/m², against a bar of 0.45 and 1.44 for predicting no change", "least_change_taken_as_resolved": "1.45 J/m²"}, "contact potential": {"bar": "missed, with an error in a change of 0.41 eV, against a bar of 0.30 and 0.82 for predicting no change", "least_change_taken_as_resolved": "0.45 eV"}}}, "warnings": ["Nothing tests how far the two crystals would react in time, or whether this interface could be grown. Other faces, endings or oxygen contents can give very different values."], "substrate": {"formula": "Co2Al9", "space_group": "P2_1/c", "lattice_lengths_A": [6.127, 6.216, 8.448], "face": "(001)", "cells_in_the_ending": 1, "outer_planes_before_relaxing": "Al, Al₃ at 0.4 Å, Al at 0.7 Å, Co at 1.8 Å", "on_the_relaxed_bare_face": "each element's outermost atom lies at a depth of 0.0 Å for Al and 1.3 Å for Co", "bare_work_function_eV": 4.15}, "film": {"formula": "HfIr3", "space_group": "Pm-3m", "lattice_lengths_A": [3.926, 3.926, 3.926], "face": "(100)", "cells_in_the_ending": 1, "outer_planes_before_relaxing": "Ir₂, HfIr at 2.0 Å", "on_the_relaxed_bare_face": "each element's outermost atom lies at a depth of 0.0 Å for Ir and 1.9 Å for Hf", "note": "The lattice lengths are the unstrained crystal's, and the bare levels the strained film's.", "bare_work_function_eV": 5.13}, "fit": "5 cells of HfIr₃(100) on 2 of Co₂Al₉(001), with [012] along [110], in 76.2 Å² and 126 atoms; the film is strained by +0.1% and −1.3% in the plane and +0.6% along its normal", "values": {"work_of_separation_J_per_m2": 6.65, "shortest_distance_across_A": 2.48, "contact_potential_eV": 0.99}, "standard_errors": {}, "definitions": {"work_of_separation_J_per_m2": "The energy to part the interface into two relaxed slabs, with the film still strained.", "shortest_distance_across_A": "The shortest distance between an atom of the substrate and one of the film.", "contact_potential_eV": "The film's work function less the substrate's, on the bare faces that join."}, "search": ["the learned potential PET-MAD, with D3's dispersion, relaxed 64 placings of 4 pairs of endings, and has a work of separation of 7.00 J/m² for this one", "Co₂Al₉ ends, before relaxing and in one cell of its face, in Al, Al₃ at 0.4 Å, Al at 0.7 Å, Co at 1.8 Å", "HfIr₃ ends, before relaxing and in one cell of its face, in Ir₂, HfIr at 2.0 Å"], "other_endings": ["in the same DFT with Co₂Al₉ ending in Co, Al₂ at 0.5 Å, Al₂ at 0.9 Å, Co at 1.4 Å, which ranks 0.86 J/m² behind: contact potential +0.72 eV and work of separation 5.80 J/m², with a bare work function of 4.41 eV for Co₂Al₉ and Ir–Al nearest across (its joined cell's furthest atom, of Al, moved 0.56 Å)"], "bonding": "shortest distance across 2.48 Å (Ir–Al, the film's atom first); contacts within 1.17 times their covalent radii and 0.7 Å of both atoms' shortest: Ir–Al 52.5 per nm² at 2.48–2.69 Å, Ir–Co 2.6 per nm² at 3.03–3.04 Å", "structure": {"cell_A": [[6.127, 6.216, 0.0], [-6.127, 6.216, 0.0], [0.0, 0.0, 35.84]], "symbols": "Co Al Al Al Al Co Al Al Al Al Al Co Al Al Al Al Co Al Al Al Al Al Co Al Al Al Al Co Al Al Al Al Al Co Al Al Al Al Co Al Al Al Al Al Co Al Al Al Al Co Al Al Al Al Al Co Al Al Al Al Co Al Al Al Al Al Hf Ir Ir Ir Hf Ir Ir Ir Hf Ir Ir Ir Hf Ir Ir Ir Hf Ir Ir Ir Hf Ir Ir Ir Hf Ir Ir Ir Hf Ir Ir Ir Hf Ir Ir Ir Hf Ir Ir Ir Hf Ir Ir Ir Hf Ir Ir Ir Hf Ir Ir Ir Hf Ir Ir Ir Hf Ir Ir Ir", "substrate_atoms": 66, "positions_from_the_learned_potential_A": [[0.54, 2.34, 6.69], [-1.22, 7.14, 6.82], [-4.22, 6.77, 6.88], [2.31, 3.7, 7.11], [-0.87, 10.26, 7.12], [3.6, 5.52, 7.9], [0.5, 2.43, 8.97], [-3.13, 7.46, 9.31], [-0.8, 6.16, 9.34], [1.66, 5.06, 9.39], [-2.1, 10.0, 9.67], [-5.14, 6.94, 10.7], [-1.11, 8.04, 11.22], [1.91, 2.89, 11.26], [3.09, 6.0, 11.57], [-0.02, 11.12, 11.58], [-2.13, 10.05, 12.12], [-5.22, 6.91, 13.17], [-2.78, 8.1, 13.44], [-0.37, 9.3, 13.51], [2.02, 4.3, 13.49], [4.5, 5.53, 13.85], [1.4, 2.4, 14.94], [-0.68, 7.54, 15.46], [-3.77, 6.49, 15.48], [-2.63, 9.58, 15.6], [0.46, 4.51, 15.63], [4.45, 5.49, 16.24], [1.38, 2.4, 17.47], [-2.26, 7.37, 17.72], [-5.98, 6.12, 17.75], [2.61, 4.94, 17.74], [-1.09, 9.87, 17.73], [0.54, 8.55, 6.69], [4.91, 7.14, 6.82], [1.91, 6.77, 6.88], [2.31, 9.91, 7.11], [-0.87, 4.05, 7.12], [-2.53, 5.52, 7.9], [0.5, 8.64, 8.97], [3.0, 7.46, 9.31], [5.33, 6.16, 9.34], [-4.47, 5.06, 9.39], [-2.1, 3.79, 9.67], [0.99, 6.94, 10.7], [-1.11, 1.82, 11.22], [1.91, 9.11, 11.26], [-3.04, 6.0, 11.57], [-0.02, 4.9, 11.58], [-2.13, 3.84, 12.12], [0.9, 6.91, 13.17], [3.34, 8.1, 13.44], [-0.37, 3.08, 13.5], [-4.1, 4.3, 13.49], [-1.63, 5.53, 13.85], [1.4, 8.62, 14.95], [-0.67, 1.32, 15.46], [2.35, 6.48, 15.48], [-2.62, 3.36, 15.6], [0.46, 10.73, 15.63], [-1.67, 5.49, 16.25], [1.38, 8.62, 17.5], [3.86, 7.38, 17.68], [0.16, 6.12, 17.71], [-3.53, 4.94, 17.69], [-1.09, 3.67, 17.77], [1.38, 8.63, 29.15], [0.15, 6.14, 29.14], [-0.46, 8.01, 27.22], [1.99, 6.76, 27.22], [1.38, 8.63, 25.2], [0.15, 6.14, 25.24], [-0.46, 8.01, 23.26], [2.0, 6.76, 23.25], [1.38, 8.63, 21.32], [0.15, 6.14, 21.25], [-0.42, 8.02, 19.28], [1.98, 6.8, 19.27], [-2.3, 7.39, 29.15], [-3.53, 4.9, 29.14], [-4.14, 6.77, 27.22], [-1.69, 5.52, 27.22], [-2.29, 7.39, 25.2], [-3.52, 4.9, 25.24], [-4.13, 6.76, 23.26], [-1.68, 5.52, 23.25], [-2.29, 7.4, 21.3], [-3.51, 4.9, 21.25], [-4.15, 6.79, 19.28], [-1.68, 5.53, 19.3], [2.61, 4.9, 29.15], [1.38, 2.41, 29.14], [0.76, 4.28, 27.22], [-2.91, 9.25, 27.22], [2.61, 4.9, 25.2], [1.38, 2.42, 25.24], [0.77, 4.28, 23.26], [-2.91, 9.25, 23.26], [2.6, 4.9, 21.3], [1.38, 2.41, 21.28], [0.79, 4.26, 19.29], [-2.94, 9.22, 19.26], [-1.07, 3.66, 29.15], [3.83, 7.38, 29.14], [-2.91, 3.04, 27.22], [-0.46, 1.79, 27.22], [-1.07, 3.66, 25.2], [3.83, 7.39, 25.24], [-2.9, 3.04, 23.26], [-0.46, 1.79, 23.26], [-1.08, 3.65, 21.29], [3.84, 7.38, 21.25], [-2.95, 3.01, 19.27], [-0.43, 1.81, 19.27], [-5.97, 6.14, 29.15], [-1.08, 9.87, 29.14], [4.44, 5.52, 27.22], [0.76, 10.49, 27.22], [-5.97, 6.15, 25.2], [-1.07, 9.87, 25.24], [4.44, 5.52, 23.26], [0.77, 10.5, 23.25], [-5.97, 6.14, 21.3], [-1.08, 9.88, 21.25], [4.44, 5.53, 19.3], [0.78, 10.46, 19.28]], "relaxed_positions_A": [[0.54, 2.34, 6.69], [-1.22, 7.14, 6.82], [-4.22, 6.77, 6.88], [2.31, 3.7, 7.11], [-0.87, 10.26, 7.12], [3.6, 5.52, 7.9], [0.5, 2.43, 8.97], [-3.13, 7.46, 9.31], [-0.8, 6.16, 9.34], [1.66, 5.06, 9.39], [-2.1, 10.0, 9.67], [-5.14, 6.94, 10.7], [-1.11, 8.04, 11.22], [1.91, 2.89, 11.26], [3.09, 6.0, 11.57], [-0.02, 11.12, 11.58], [-2.13, 10.05, 12.12], [-5.22, 6.9, 13.19], [-2.78, 8.12, 13.46], [-0.36, 9.31, 13.5], [2.02, 4.31, 13.5], [4.49, 5.54, 13.87], [1.38, 2.41, 14.94], [-0.69, 7.56, 15.51], [-3.79, 6.5, 15.53], [-2.67, 9.57, 15.65], [0.44, 4.5, 15.67], [4.43, 5.48, 16.3], [1.36, 2.39, 17.51], [-2.28, 7.38, 17.75], [-5.98, 6.12, 17.77], [2.58, 4.93, 17.77], [-1.11, 9.86, 17.77], [0.54, 8.55, 6.69], [4.91, 7.14, 6.82], [1.91, 6.77, 6.88], [2.31, 9.91, 7.11], [-0.87, 4.05, 7.12], [-2.53, 5.52, 7.9], [0.5, 8.64, 8.97], [3.0, 7.46, 9.31], [5.33, 6.16, 9.34], [-4.47, 5.06, 9.39], [-2.1, 3.79, 9.67], [0.99, 6.94, 10.7], [-1.11, 1.82, 11.22], [1.91, 9.11, 11.26], [-3.04, 6.0, 11.57], [-0.02, 4.9, 11.58], [-2.13, 3.84, 12.12], [0.9, 6.9, 13.19], [3.34, 8.11, 13.46], [-0.37, 3.08, 13.51], [-4.1, 4.3, 13.5], [-1.63, 5.54, 13.87], [1.38, 8.63, 14.95], [-0.68, 1.34, 15.51], [2.33, 6.5, 15.53], [-2.64, 3.34, 15.65], [0.46, 10.73, 15.66], [-1.7, 5.49, 16.3], [1.37, 8.61, 17.52], [3.85, 7.39, 17.71], [0.15, 6.12, 17.74], [-3.56, 4.93, 17.73], [-1.1, 3.64, 17.8], [1.37, 8.62, 29.2], [0.13, 6.13, 29.19], [-0.48, 8.0, 27.27], [1.97, 6.76, 27.27], [1.37, 8.63, 25.25], [0.14, 6.14, 25.29], [-0.47, 8.01, 23.3], [1.97, 6.76, 23.3], [1.37, 8.63, 21.37], [0.14, 6.14, 21.3], [-0.44, 8.01, 19.33], [1.97, 6.79, 19.32], [-2.31, 7.38, 29.2], [-3.54, 4.89, 29.19], [-4.15, 6.76, 27.27], [-1.7, 5.51, 27.27], [-2.31, 7.38, 25.25], [-3.54, 4.9, 25.29], [-4.15, 6.76, 23.3], [-1.7, 5.52, 23.3], [-2.31, 7.38, 21.34], [-3.53, 4.9, 21.3], [-4.16, 6.78, 19.34], [-1.7, 5.52, 19.33], [2.59, 4.89, 29.2], [1.36, 2.4, 29.19], [0.75, 4.27, 27.27], [-2.93, 9.24, 27.27], [2.59, 4.9, 25.25], [1.36, 2.41, 25.29], [0.75, 4.27, 23.3], [-2.92, 9.25, 23.3], [2.59, 4.9, 21.34], [1.36, 2.41, 21.33], [0.76, 4.26, 19.35], [-2.95, 9.23, 19.33], [-1.09, 3.65, 29.2], [3.81, 7.38, 29.19], [-2.93, 3.03, 27.27], [-0.48, 1.78, 27.27], [-1.08, 3.65, 25.25], [3.82, 7.38, 25.29], [-2.92, 3.03, 23.3], [-0.47, 1.79, 23.3], [-1.09, 3.65, 21.34], [3.82, 7.38, 21.3], [-2.96, 3.02, 19.32], [-0.46, 1.79, 19.34], [-5.99, 6.14, 29.2], [-1.09, 9.86, 29.19], [4.43, 5.52, 27.27], [0.75, 10.49, 27.27], [-5.99, 6.14, 25.25], [-1.09, 9.87, 25.29], [4.43, 5.52, 23.3], [0.76, 10.49, 23.3], [-5.99, 6.13, 21.34], [-1.09, 9.86, 21.3], [4.43, 5.52, 19.34], [0.76, 10.46, 19.33]], "largest_force_eV_per_A": 0.016}, "run_times": ["structure search with the learned potential PET-MAD and D3 (126 atoms): 529 s on 16 vCPUs (AMD EPYC).", "r²SCAN+rVV10 relaxation of a slab in our DFT code, 5 runs (60 to 126 atoms): 39 to 200 s each on 16 vCPUs (AMD EPYC, Intel Xeon).", "r²SCAN+rVV10 single point of a slab in our DFT code, 5 runs (60 to 126 atoms): 27 to 258 s each on 16 vCPUs (AMD EPYC, Intel Xeon)."]}